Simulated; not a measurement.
{"formula": "NaCa2AtO6", "space_group": "P2_1/c", "property": "spin–orbit splittings at the band edges", "method": {"name": "r²SCAN with spin–orbit coupling", "program": "dft", "known_error": "In our tests on 11 semiconductors with no atom heavier than tellurium, r²SCAN's split-off energies were typically 5% under the measured ones (in Carrier and Wei, arXiv:cond-mat/0403409), while its gaps are usually too narrow, and its spin splittings have had only one test against measurement (Sakano et al., arXiv:1205.3005)."}, "notes": ["The bands, and so the gap, were made self-consistent with spin–orbit coupling, with no atom moved.", "The crystal has an inversion, which with time reversal keeps every level twofold, so no band's spins are split.", "Coordinates of k are in the reciprocal axes of the conventional cell.", "The remaining notes are on the crystal's structure and ground state.", "Nearly all the compounds of At from which the hull is built are copies of like elements' compounds, so a missing competing phase is likelier than usual.", "Spin–orbit coupling, left out unless a result names it, is strong in At. In our r²SCAN tests it raised four astatides' formation energies by 0.2 eV per At atom, lowered KAtF₄'s by as much, and narrowed the astatides' gaps by up to 0.9 eV.", "The gap in r²SCAN is typically 20 to 30% too narrow, by our tests."], "values": {"r²SCAN_gap_without_the_coupling_eV": 2.02, "r²SCAN_gap_with_the_coupling_eV": 2.06, "valence_top_at": "zone-boundary point k = (0.5, 0, 0)", "conduction_bottom_at": "Γ", "valence_spin_splitting_meV": 0, "valence_spin_splitting_coefficient_α_eV_Å": 0, "conduction_spin_splitting_meV": 0, "conduction_spin_splitting_coefficient_α_eV_Å": 0}, "structure": {"cell": {"a": 5.624, "b": 5.911, "c": 9.749, "beta": 123.35}, "sites": [["Na", "2a", 0, 0, 0], ["Ca", "4e", 0.217, 0.0585, 0.7391], ["At", "2d", 0.5, 0, 0.5], ["O", "4e", 0.1648, 0.1797, 0.4526], ["O", "4e", 0.247, 0.7284, 0.4155], ["O", "4e", 0.4042, 0.0718, 0.2755]], "relaxed_in": "r²SCAN", "starting_structure": "a guess, made by putting other elements into another crystal's structure, with its cell estimated from like compounds, by learned potentials and a fit to DFT's volumes"}, "ground_state": {"method": "r²SCAN", "program": "dft", "energy_above_hull_meV_per_atom": 0, "magnetic_order": "none"}, "notes_on_the_results": {"notes": ["Without the coupling, neither edge is a threefold level that lies clear of the other bands, so no split-off energy is given."]}, "run_times": {"this_property": ["r²SCAN+SOC single point with band energies (20 atoms, 36 k-points, with a search for the band edges over many further k-points): 3.8 min on 16 vCPUs (AMD EPYC)."]}}